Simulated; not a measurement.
{"material": "amorphous SiO₂/largely crystalline HfO₂ with an oxide layer of 75% Th and 25% Mg", "family": "dipole layers between amorphous silica and largely crystalline hafnia", "design": {"dopant": "Th", "codopant": "Mg", "share": 25}, "added_cations_1e14_per_cm2": {"Mg": 1.81, "Th": 5.44}, "method": "Learned potentials made this structure. NEP89 quenched the two films, and PET-MAD relaxed them, and then, with every mass set to 25 u, melted the middle of the stack at 5000 K, held it at 3200 K for 4.5 ps, cooled it to 1400 K in 9 ps and then to 100 K, and relaxed it. r²SCAN at 500 eV (PAW, Γ point, dipole correction) then relaxed it for up to 12 steps, towards 0.12 eV/Å. Atoms tagged 0 stayed where the potentials put them, and those tagged 2 moved as one body. The undoped stacks' and crystalline oxides' values were calculated beforehand in the DFT code, with the same PAW files. A threshold shift is the vacuum step of a blank, which is the same stack with a layer of HfO₂, less this stack's.", "check_against_measurements": "This method missed its check: for six elements, differences between mean shifts were 0.32 V off, where 0.25 was allowed and predicting no change gives 0.44. That supports a large change's direction, and not its size. The other quantities are unchecked. No measured shift was compared for Th.", "limits": "There is no silicon channel, gate metal or fixed charge, and the layer was put at the interface by hand. The potentials have no explicit long-range electrostatics. PET-MAD's energies favour large dipoles more than r²SCAN's do, so it probably exaggerates differences between layers. The slab's free faces can set its gap. The melt's height is fixed by an assumed volume for each oxide, which the added thickness mostly repeats.", "note": "This is one small glass. Its step scatters from glass to glass by 0.6 to 1.2 V, depending on the layer, so only the mean of many is a prediction. A state's shares are as the DFT code divides it among the atoms, and another division would give other shares.", "zero_of_the_shifts": "The blank only adds HfO₂ to HfO₂, which should shift nothing, yet its vacuum step lies 0.26 ± 0.05 V from that of the stack with no layer, for an unknown cause. So the zero of these shifts is unsure by about that much, and those from the blank were mostly more negative than the measured ones.", "threshold_shift_of_all_cells_V": {"mean": -0.426, "standard_error": 0.066, "cells": 126, "mean_from_the_stack_with_no_layer": -0.151}, "r2SCAN": {"vacuum_step_hafnia_less_silica_eV": -0.328, "slab_gap_eV": 4.115, "highest_filled_state_shares": {"Si": 0.0, "O": 0.95, "Hf": 0.05, "Mg": 0.0, "Th": 0.0}, "lowest_empty_state_shares": {"Si": 0.01, "O": 0.46, "Hf": 0.32, "Mg": 0.01, "Th": 0.2}, "threshold_shift_V": -1.199, "largest_force_left_eV_per_angstrom": 0.071, "dopants": {"Mg": {"effective_coordination_number": 4.44, "oxygen_bond_angstrom": 2.073, "share_of_its_oxygens_on_Si": 0.89, "share_of_its_oxygens_on_Hf": 0.33}, "Th": {"effective_coordination_number": 5.71, "oxygen_bond_angstrom": 2.346, "share_of_its_oxygens_on_Si": 0.41, "share_of_its_oxygens_on_Hf": 0.72}}, "Si_O_Si_bridges": 40, "oxygens_on_one_Si": 16, "O_O_bonds": 0}, "structure_from_the_learned_potentials": {"cell_angstrom": [10.5, 10.5, 30.0], "elements": "Si Si O O Si O Si O Si Si O O O O O O Si O O Si O O Si O O O O O Si O O O O Si O O Si Si O O Si O Si Si O O Si Si O O O O O O Si O O O O O O O Si O O Si O Si Si O O Si O O O Hf Hf O Hf Hf O Hf Hf O O O O O O Hf O O O O O O O O O Hf Hf O O O Hf Hf O O O Hf O O O O Hf O Hf O O Hf Hf O Hf Hf Hf Hf O O O O O Hf O Hf O O O O O Hf O O O Hf O O O Mg Th Th O O O O O O O O O Th Th O Th Mg Th O", "tags": "1010111100011110001000011011000000011001111000111010100111000110000100011122122211121221221112212221211211121222212111221211212111222211212111221111111111111111111111", "positions_angstrom": [[0.159, 3.588, 12.663], [3.743, 7.962, 6.496], [9.323, 7.257, 13.591], [6.683, 7.696, 8.391], [8.531, 5.809, 13.592], [1.302, 7.891, 9.834], [7.9, 0.411, 16.332], [2.703, 5.65, 9.604], [7.82, 4.75, 7.549], [2.595, 2.684, 7.825], [5.491, 1.182, 6.662], [1.087, 2.093, 16.331], [4.051, 2.06, 14.925], [8.742, 9.926, 15.271], [5.754, 9.931, 10.843], [7.615, 5.301, 9.067], [2.109, 6.927, 8.805], [10.08, 1.79, 8.662], [6.098, 6.747, 10.788], [6.416, 6.373, 9.275], [4.412, 10.348, 8.624], [3.906, 3.559, 8.144], [4.159, 0.345, 7.088], [0.927, 0.519, 10.787], [7.038, 6.058, 13.084], [9.396, 4.462, 7.385], [3.076, 2.491, 12.638], [4.246, 1.518, 10.653], [6.806, 7.455, 6.779], [1.114, 6.364, 7.673], [6.284, 1.548, 9.159], [2.072, 2.208, 9.261], [2.573, 7.153, 5.644], [4.028, 4.717, 9.265], [5.128, 5.672, 8.612], [0.16, 2.935, 11.146], [10.114, 7.918, 9.87], [6.64, 1.864, 7.593], [7.368, 5.939, 6.523], [1.473, 4.542, 12.915], [3.323, 1.262, 13.731], [9.51, 4.821, 12.7], [0.396, 9.961, 11.877], [9.496, 8.738, 6.851], [3.752, 9.564, 6.196], [1.523, 3.654, 7.152], [4.411, 2.773, 11.648], [0.635, 1.889, 9.955], [4.335, 4.09, 10.705], [0.493, 5.216, 5.456], [5.657, 2.885, 12.618], [6.892, 3.44, 7.316], [10.395, 2.664, 13.965], [9.544, 8.254, 8.412], [1.056, 6.641, 6.081], [9.838, 6.546, 10.612], [9.792, 9.063, 11.016], [4.423, 0.257, 13.024], [3.296, 7.754, 8.06], [2.926, 1.389, 6.935], [8.011, 1.134, 7.196], [10.014, 0.059, 13.091], [5.663, 9.847, 12.465], [10.473, 7.84, 5.899], [5.292, 7.533, 6.163], [9.605, 1.288, 7.168], [10.063, 10.273, 6.786], [5.201, 0.557, 9.828], [0.107, 3.94, 6.448], [7.954, 8.522, 6.309], [10.096, 2.412, 6.059], [5.75, 6.717, 12.361], [0.616, 7.62, 18.615], [5.081, 6.278, 15.81], [1.963, 4.104, 22.727], [8.683, 0.602, 24.109], [1.971, 6.302, 17.643], [4.681, 7.608, 22.534], [3.436, 0.605, 24.119], [6.097, 2.354, 23.008], [8.474, 7.618, 19.401], [2.337, 8.754, 14.915], [0.073, 0.754, 15.029], [9.934, 4.107, 22.523], [6.622, 1.616, 18.557], [9.933, 0.606, 22.527], [4.732, 2.358, 24.485], [5.503, 7.577, 18.634], [4.682, 0.608, 22.531], [0.85, 5.855, 23.009], [7.492, 7.18, 16.471], [8.361, 5.029, 15.02], [0.859, 2.33, 20.87], [9.931, 7.606, 22.524], [1.962, 7.607, 22.729], [7.669, 9.793, 17.49], [9.98, 2.357, 24.483], [7.54, 9.356, 24.533], [7.54, 5.85, 24.538], [10.241, 7.59, 20.389], [6.097, 9.355, 23.011], [4.18, 9.331, 15.136], [5.943, 5.754, 20.82], [2.29, 2.355, 24.544], [10.297, 4.028, 20.374], [6.89, 0.658, 20.289], [9.041, 1.597, 16.314], [2.291, 9.355, 24.543], [0.586, 9.322, 20.909], [3.435, 7.605, 24.12], [7.212, 0.604, 22.717], [4.682, 4.112, 22.533], [1.962, 0.605, 22.73], [0.635, 5.841, 20.86], [0.849, 2.354, 23.012], [5.643, 4.365, 18.474], [6.794, 5.233, 16.391], [3.341, 0.875, 17.539], [9.981, 9.351, 24.483], [8.686, 7.601, 24.11], [7.371, 3.628, 19.458], [7.539, 2.352, 24.532], [1.815, 1.936, 18.215], [4.296, 4.528, 20.041], [0.848, 9.354, 23.012], [6.603, 7.545, 20.177], [7.212, 4.105, 22.718], [8.599, 4.996, 20.096], [8.861, 2.34, 20.057], [0.058, 6.131, 16.636], [7.209, 7.603, 22.725], [3.435, 4.104, 24.12], [9.981, 5.852, 24.48], [8.685, 4.102, 24.108], [8.082, 4.098, 17.524], [6.473, 0.959, 15.825], [4.732, 5.856, 24.495], [5.707, 3.809, 15.546], [2.289, 5.855, 24.54], [10.209, 0.644, 20.401], [0.562, 3.773, 18.472], [6.215, 2.541, 20.875], [4.734, 9.357, 24.489], [6.095, 5.852, 23.016], [3.094, 5.782, 19.241], [2.022, 0.431, 14.182], [2.442, 4.754, 16.356], [6.068, 1.689, 14.052], [4.94, 2.26, 17.205], [9.406, 8.174, 17.066], [2.178, 6.901, 14.162], [6.056, 9.387, 20.811], [6.962, 10.472, 13.164], [1.437, 8.907, 12.564], [5.615, 8.269, 12.848], [8.532, 10.175, 20.191], [0.65, 9.42, 15.822], [0.577, 0.526, 18.659], [3.432, 2.961, 19.17], [10.125, 3.908, 16.365], [5.346, 8.368, 16.633], [2.854, 7.782, 16.724], [0.878, 6.655, 12.345], [8.514, 9.285, 13.434], [3.683, 4.76, 14.529], [4.445, 5.919, 12.801]]}, "structure_after_r2SCAN": {"cell_angstrom": [10.5, 10.5, 30.0], "elements": "Si Si O O Si O Si O Si Si O O O O O O Si O O Si O O Si O O O O O Si O O O O Si O O Si Si O O Si O Si Si O O Si Si O O O O O O Si O O O O O O O Si O O Si O Si Si O O Si O O O Hf Hf O Hf Hf O Hf Hf O O O O O O Hf O O O O O O O O O Hf Hf O O O Hf Hf O O O Hf O O O O Hf O Hf O O Hf Hf O Hf Hf Hf Hf O O O O O Hf O Hf O O O O O Hf O O O Hf O O O Mg Th Th O O O O O O O O O Th Th O Th Mg Th O", "tags": "1010111100011110001000011011000000011001111000111010100111000110000100011122122211121221221112212221211211121222212111221211212111222211212111221111111111111111111111", "positions_angstrom": [[0.305, 3.461, 12.626], [3.743, 7.962, 6.496], [9.472, 7.096, 13.567], [6.683, 7.696, 8.391], [8.68, 5.661, 13.559], [1.293, 7.904, 9.798], [7.993, 0.172, 16.171], [2.707, 5.659, 9.599], [7.82, 4.75, 7.549], [2.595, 2.684, 7.825], [5.491, 1.182, 6.662], [1.222, 1.902, 16.254], [4.168, 1.938, 14.878], [8.786, 9.674, 15.097], [5.839, 9.898, 10.794], [7.615, 5.301, 9.067], [2.109, 6.927, 8.805], [10.08, 1.79, 8.662], [6.165, 6.803, 10.777], [6.416, 6.373, 9.275], [4.412, 10.348, 8.624], [3.906, 3.559, 8.144], [4.159, 0.345, 7.088], [0.945, 0.362, 10.643], [7.204, 5.884, 12.978], [9.396, 4.462, 7.385], [3.04, 2.282, 12.62], [4.288, 1.486, 10.651], [6.806, 7.455, 6.779], [1.114, 6.364, 7.673], [6.284, 1.548, 9.159], [2.072, 2.208, 9.261], [2.573, 7.153, 5.644], [4.028, 4.717, 9.265], [5.128, 5.672, 8.612], [0.194, 2.786, 11.137], [10.105, 7.85, 9.856], [6.64, 1.864, 7.593], [7.368, 5.939, 6.523], [1.62, 4.426, 12.766], [3.448, 1.1, 13.716], [9.647, 4.677, 12.653], [0.469, 9.844, 11.804], [9.496, 8.738, 6.851], [3.752, 9.564, 6.196], [1.523, 3.654, 7.152], [4.322, 2.737, 11.647], [0.655, 1.794, 9.931], [4.227, 4.07, 10.719], [0.493, 5.216, 5.456], [5.499, 3.037, 12.671], [6.892, 3.44, 7.316], [10.574, 2.547, 13.933], [9.544, 8.254, 8.412], [1.056, 6.641, 6.081], [9.883, 6.44, 10.528], [9.768, 8.954, 11.04], [4.537, 0.127, 12.954], [3.296, 7.754, 8.06], [2.926, 1.389, 6.935], [8.011, 1.134, 7.196], [10.137, -0.018, 13.022], [5.912, 9.954, 12.425], [10.473, 7.84, 5.899], [5.292, 7.533, 6.163], [9.605, 1.288, 7.168], [10.063, 10.273, 6.786], [5.233, 0.527, 9.823], [0.107, 3.94, 6.448], [7.954, 8.522, 6.309], [10.096, 2.412, 6.059], [6.028, 6.815, 12.379], [0.779, 7.44, 18.441], [5.222, 6.029, 15.773], [2.188, 3.998, 22.557], [8.908, 0.497, 23.939], [2.136, 6.1, 17.518], [4.906, 7.503, 22.364], [3.661, 0.499, 23.949], [6.322, 2.249, 22.838], [8.65, 7.508, 19.276], [2.473, 8.55, 14.853], [0.212, 0.546, 14.963], [10.158, 4.001, 22.353], [6.839, 1.453, 18.418], [10.157, 0.5, 22.357], [4.957, 2.253, 24.315], [5.635, 7.484, 18.544], [4.907, 0.503, 22.361], [1.074, 5.749, 22.839], [7.597, 6.942, 16.397], [8.51, 4.854, 14.957], [1.105, 2.206, 20.688], [10.156, 7.5, 22.354], [2.187, 7.501, 22.559], [7.734, 9.55, 17.322], [10.205, 2.252, 24.313], [7.765, 9.25, 24.363], [7.764, 5.745, 24.368], [10.438, 7.468, 20.221], [6.322, 9.249, 22.841], [4.368, 8.972, 14.87], [6.195, 5.598, 20.634], [2.514, 2.25, 24.374], [10.562, 3.927, 20.21], [7.107, 0.548, 20.158], [9.155, 1.341, 16.178], [2.515, 9.25, 24.373], [0.789, 9.199, 20.742], [3.659, 7.5, 23.95], [7.436, 0.499, 22.547], [4.907, 4.007, 22.363], [2.187, 0.5, 22.56], [0.873, 5.738, 20.709], [1.074, 2.249, 22.842], [5.897, 4.243, 18.275], [6.929, 5.007, 16.388], [3.536, 0.66, 17.438], [10.206, 9.246, 24.313], [8.911, 7.496, 23.94], [7.626, 3.527, 19.358], [7.764, 2.247, 24.362], [2.03, 1.769, 18.099], [4.547, 4.375, 19.884], [1.073, 9.249, 22.842], [6.791, 7.44, 20.035], [7.437, 3.999, 22.548], [8.881, 4.909, 19.9], [9.087, 2.245, 19.951], [0.243, 5.943, 16.476], [7.434, 7.497, 22.555], [3.659, 3.999, 23.95], [10.206, 5.747, 24.31], [8.91, 3.997, 23.938], [8.32, 3.877, 17.422], [6.561, 0.739, 15.684], [4.956, 5.75, 24.325], [6.007, 3.566, 15.383], [2.514, 5.75, 24.37], [10.42, 0.518, 20.244], [0.855, 3.696, 18.323], [6.404, 2.458, 20.71], [4.958, 9.252, 24.319], [6.32, 5.747, 22.846], [3.298, 5.578, 19.089], [2.19, 0.217, 14.196], [2.642, 4.609, 16.178], [6.264, 1.9, 14.049], [5.137, 2.058, 17.092], [9.542, 7.928, 16.878], [2.227, 6.732, 14.086], [6.286, 9.284, 20.673], [7.146, 10.799, 12.98], [1.527, 8.791, 12.448], [6.379, 8.388, 12.835], [8.743, 10.071, 19.992], [0.738, 9.218, 15.732], [0.785, 0.372, 18.514], [3.706, 2.814, 18.975], [10.299, 3.726, 16.241], [5.505, 8.196, 16.51], [3.023, 7.619, 16.631], [0.957, 6.543, 12.272], [8.504, 9.257, 13.214], [3.916, 4.73, 14.393], [4.623, 6.273, 12.872]]}, "run_times": ["melt and quench of 2 cells with the learned potential PET-MAD, 64 runs (166 atoms): 3,061 to 6,061 s each on 4 vCPUs (AMD EPYC, Intel Xeon).", "r²SCAN relaxation, 127 runs (166 atoms): 162 to 914 s each on 16 vCPUs (AMD EPYC, Intel Xeon).", "HSE06 single point, 4 runs (166 atoms): 492 to 948 s each on 16 vCPUs (AMD EPYC, Intel Xeon)."]}